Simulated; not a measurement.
{"material": "Al₀.₆₈₇₅Ga₀.₃₁₂₅N/AlN on Al₀.₇₅Ga₀.₂₅N(0001)", "family": "junctions of wurtzite nitrides and oxides", "design": {"substrate": "Al0.75Ga0.25N", "face": "0001", "first": "Al0.6875Ga0.3125N", "second": "AlN"}, "junction": "Al₀.₆₈₇₅Ga₀.₃₁₂₅N/AlN on Al₀.₇₅Ga₀.₂₅N(0001)", "substrate": "Al0.75Ga0.25N", "face": "0001", "method": "VASP. Each layer is strained to the substrate's lattice and relaxed in r²SCAN+rVV10. Its band edges are HSE06's, plus the shift that spin–orbit coupling gives the valence edge in r²SCAN. A superlattice of the two, relaxed in r²SCAN, lines them up. An alloy's conduction edge is the centre of its lowest unfolded valley.", "check_against_measurements": {"summary": "Against ten measured wurtzite junctions, all with GaN or ZnO as one side, changes in the barrier for holes were worse than predicting none. That comes from ScAlN on GaN, which missed a second-hand value (Jin et al., 2020, as quoted by Lonergan et al., 2026) by 0.79 eV. Our DFT code gives the same barrier within 0.01, and the cause is unchecked. Scandium was left out of these rules after that was seen. The other nine missed by 0.07 on average, where their measured barriers average only 0.11 and none is over 0.25, so they miss the bar too. Of four barriers for electrons, two came out at about half the measured value, and one at over twice it. Larger barriers are unchecked, and the gaps weren't scored.", "properties": {"barrier for electrons": {"bar": "missed, with only four measured junctions against the six needed, which were 0.18 eV off on barriers that average 0.33", "least_change_taken_as_resolved": "0.35 eV"}, "barrier for holes": {"bar": "missed, with an error in a change of 0.25 eV, or 0.09 without one junction with scandium, where predicting no change has 0.17 and the bar is half of that", "least_change_taken_as_resolved": "0.35 eV"}}, "failed": {"barrier for holes, counting one junction with scandium, which was then left out of the family": "an error in a change of 0.25 eV, against a bar of 0.09 and 0.17 for predicting no change"}}, "limits": "The atoms are at rest and the interfaces abrupt. Each layer is taken as coherent and uniform, whether or not it could be grown so. This method's gaps are mostly too small, by up to about 0.3 eV in cubic III–V compounds, 0.5 in cubic II–VI ones and 0.9 in ZnO, so it can close a narrow gap that is really open. On this polar face the layers' polarisation gives them fields. The barriers are the steps at the interfaces, without those. An alloy's small cell can split its top valence bands without any strain, which lifts its valence edge. The small cell also mixes the valleys, so the conduction edge can lie 0.3 eV above the cell's lowest level, and is then uncertain by about 0.1. The line-up is the mean over two cuts of the alloy's cell, of which the first is shown.", "definition": "A barrier is the step in energy that a carrier meets in passing from the first layer into the second, as the mean of the superlattice's two interfaces. For electrons it is the second layer's conduction edge less the first's, and for holes the first layer's valence edge less the second's.", "barriers_eV": {"HSE06": {"electrons": 0.555, "holes": 0.18}, "HSE06 with spin–orbit coupling": {"electrons": 0.555, "holes": 0.182}}, "alignment_as_calculated": "of type I, with both carriers in the first layer, though its smaller barrier is near enough to zero for the method's error to change the type", "fields_along_0001_in_the_superlattices_layers_MV_per_cm": [-2.5, 2.1], "first_layer": {"material": "Al0.6875Ga0.3125N", "cell": "one special quasirandom structure of 32 atoms", "unstrained_a_by_Vegards_law_A": 3.127, "mean_strain_in_plane_percent": -0.16, "strain_along_growth_axis_percent": 0.24, "mean_tensile_stress_in_plane_GPa": -0.5, "mean_bond_lengths_A": {"Al–N": 1.891, "Ga–N": 1.94}, "band_gap_eV": {"HSE06": 4.762, "HSE06 with spin–orbit coupling": 4.759}, "HSE06_valleys_above_conduction_edge_eV": {"Γ": [0.0], "U": [1.18, 1.19, 1.18], "K": [1.51], "M": [1.99, 2.02, 2.0]}, "r2SCAN_splitting_of_top_two_valence_bands_by_strain_and_the_cells_low_symmetry_eV": 0.019, "structure_before_relaxing": {"cell_A": [[6.244, 0.0, 0.0], [-3.122, 5.407, 0.0], [0.0, 0.0, 10.082]], "symbols": ["Al", "N", "Al", "N", "Al", "N", "Ga", "N", "Al", "N", "Al", "N", "Al", "N", "Ga", "N", "Al", "N", "Ga", "N", "Al", "N", "Ga", "N", "Ga", "N", "Al", "N", "Al", "N", "Al", "N"], "positions_A": [[0.0, 1.802, 1.26], [0.0, 1.802, 3.151], [1.561, 0.901, 3.781], [1.561, 0.901, 0.63], [0.0, 1.802, 6.301], [0.0, 1.802, 8.191], [1.561, 0.901, 8.821], [1.561, 0.901, 5.671], [-1.561, 4.506, 1.26], [-1.561, 4.506, 3.151], [0.0, 3.605, 3.781], [0.0, 3.605, 0.63], [-1.561, 4.506, 6.301], [-1.561, 4.506, 8.191], [0.0, 3.605, 8.821], [0.0, 3.605, 5.671], [3.122, 1.802, 1.26], [3.122, 1.802, 3.151], [4.683, 0.901, 3.781], [4.683, 0.901, 0.63], [3.122, 1.802, 6.301], [3.122, 1.802, 8.191], [4.683, 0.901, 8.821], [4.683, 0.901, 5.671], [1.561, 4.506, 1.26], [1.561, 4.506, 3.151], [3.122, 3.605, 3.781], [3.122, 3.605, 0.63], [1.561, 4.506, 6.301], [1.561, 4.506, 8.191], [3.122, 3.605, 8.821], [3.122, 3.605, 5.671]]}, "structure_after_relaxing": {"cell_A": [[6.244, 0.0, 0.0], [-3.122, 5.407, 0.0], [0.0, 0.0, 10.096]], "symbols": ["Al", "N", "Al", "N", "Al", "N", "Ga", "N", "Al", "N", "Al", "N", "Al", "N", "Ga", "N", "Al", "N", "Ga", "N", "Al", "N", "Ga", "N", "Ga", "N", "Al", "N", "Al", "N", "Al", "N"], "positions_A": [[0.004, 1.803, 1.273], [0.034, 1.824, 3.166], [1.563, 0.901, 3.773], [1.561, 0.898, 0.698], [0.007, 1.805, 6.273], [0.006, 1.802, 8.155], [1.561, 0.898, 8.83], [1.564, 0.9, 5.673], [-1.566, 4.503, 1.271], [-1.564, 4.505, 3.177], [-0.007, 3.604, 3.785], [-0.036, 3.586, 0.676], [-1.564, 4.507, 6.272], [-1.596, 4.489, 8.166], [-0.005, 3.606, 8.818], [-0.002, 3.606, 5.683], [3.12, 1.81, 1.26], [3.087, 1.827, 3.154], [4.68, 0.909, 3.792], [4.685, 0.94, 0.681], [3.114, 1.807, 6.287], [3.116, 1.841, 8.178], [4.682, 0.904, 8.815], [4.68, 0.902, 5.743], [1.569, 4.499, 1.266], [1.563, 4.467, 3.214], [3.128, 3.602, 3.787], [3.162, 3.586, 0.618], [1.563, 4.498, 6.284], [1.595, 4.484, 8.183], [3.126, 3.604, 8.814], [3.124, 3.603, 5.679]]}}, "second_layer": {"material": "AlN", "cell": "four atoms", "unstrained_a_by_Vegards_law_A": 3.102, "mean_strain_in_plane_percent": 0.64, "strain_along_growth_axis_percent": -0.37, "mean_tensile_stress_in_plane_GPa": 3.1, "mean_bond_lengths_A": {"Al–N": 1.894}, "band_gap_eV": {"HSE06": 5.496, "HSE06 with spin–orbit coupling": 5.496}, "HSE06_valleys_above_conduction_edge_eV": {"Γ": [-0.0], "U": [0.76, 0.76, 0.76], "K": [0.85], "M": [1.56, 1.56, 1.56]}, "r2SCAN_splitting_of_top_two_valence_bands_eV": 0.306, "structure_before_relaxing": {"cell_A": [[3.122, 0.0, 0.0], [-1.561, 2.704, 0.0], [0.0, 0.0, 4.951]], "symbols": ["Al", "N", "Al", "N"], "positions_A": [[0.0, 1.802, 1.238], [0.0, 1.802, 3.094], [1.561, 0.901, 3.713], [1.561, 0.901, 0.619]]}, "structure_after_relaxing": {"cell_A": [[3.122, 0.0, 0.0], [-1.561, 2.704, 0.0], [0.0, 0.0, 4.952]], "symbols": ["Al", "N", "Al", "N"], "positions_A": [[0.0, 1.802, 1.217], [-0.0, 1.802, 3.116], [1.561, 0.901, 3.693], [1.561, 0.901, 0.64]]}}, "superlattice_before_relaxing": {"cell_A": [[6.244, 0.0, 0.0], [-3.122, 5.407, 0.0], [0.0, 0.0, 29.999]], "symbols": ["Al", "N", "Al", "N", "Al", "N", "Ga", "N", "Al", "N", "Al", "N", "Al", "N", "Ga", "N", "Al", "N", "Ga", "N", "Al", "N", "Ga", "N", "Ga", "N", "Al", "N", "Al", "N", "Al", "N", "Al", "N", "Al", "N", "Al", "N", "Al", "N", "Al", "N", "Ga", "N", "Ga", "N", "Al", "N", "Al", "N", "Al", "N", "Al", "N", "Al", "N", "Al", "N", "Al", "N", "Al", "N", "Al", "N", "Al", "N", "Al", "N", "Al", "N", "Al", "N", "Al", "N", "Al", "N", "Al", "N", "Al", "N", "Al", "N", "Al", "N", "Al", "N", "Al", "N", "Al", "N", "Al", "N", "Al", "N", "Al", "N"], "positions_A": [[0.004, 1.803, 1.273], [0.034, 1.824, 3.166], [1.563, 0.901, 3.773], [1.561, 0.898, 0.698], [0.007, 1.805, 6.273], [0.006, 1.802, 8.155], [1.561, 0.898, 8.83], [1.564, 0.9, 5.673], [-1.566, 4.503, 1.271], [-1.564, 4.505, 3.177], [-0.007, 3.604, 3.785], [-0.036, 3.586, 0.676], [-1.564, 4.507, 6.272], [-1.596, 4.489, 8.166], [-0.005, 3.606, 8.818], [-0.002, 3.606, 5.683], [3.12, 1.81, 1.26], [3.087, 1.827, 3.154], [4.68, 0.909, 3.792], [4.685, 0.94, 0.681], [3.114, 1.807, 6.287], [3.116, 1.841, 8.178], [4.682, 0.904, 8.815], [4.68, 0.902, 5.743], [1.569, 4.499, 1.266], [1.563, 4.467, 3.214], [3.128, 3.602, 3.787], [3.162, 3.586, 0.618], [1.563, 4.498, 6.284], [1.595, 4.484, 8.183], [3.126, 3.604, 8.814], [3.124, 3.603, 5.679], [0.004, 1.803, 11.369], [0.034, 1.824, 13.262], [1.563, 0.901, 13.869], [1.561, 0.898, 10.794], [-1.566, 4.503, 11.367], [-1.564, 4.505, 13.273], [-0.007, 3.604, 13.881], [-0.036, 3.586, 10.772], [3.12, 1.81, 11.356], [3.087, 1.827, 13.25], [4.68, 0.909, 13.888], [4.685, 0.94, 10.777], [1.569, 4.499, 11.362], [1.563, 4.467, 13.311], [3.128, 3.602, 13.884], [3.162, 3.586, 10.714], [0.0, 1.802, 16.361], [0.0, 1.802, 18.26], [1.561, 0.901, 18.837], [1.561, 0.901, 15.784], [0.0, 1.802, 21.313], [0.0, 1.802, 23.212], [1.561, 0.901, 23.789], [1.561, 0.901, 20.736], [0.0, 1.802, 26.264], [0.0, 1.802, 28.163], [1.561, 0.901, 28.74], [1.561, 0.901, 25.687], [-1.561, 4.506, 16.361], [-1.561, 4.506, 18.26], [-0.0, 3.605, 18.837], [-0.0, 3.605, 15.784], [-1.561, 4.506, 21.313], [-1.561, 4.506, 23.212], [-0.0, 3.605, 23.789], [-0.0, 3.605, 20.736], [-1.561, 4.506, 26.264], [-1.561, 4.506, 28.163], [-0.0, 3.605, 28.74], [-0.0, 3.605, 25.687], [3.122, 1.802, 16.361], [3.122, 1.802, 18.26], [4.683, 0.901, 18.837], [4.683, 0.901, 15.784], [3.122, 1.802, 21.313], [3.122, 1.802, 23.212], [4.683, 0.901, 23.789], [4.683, 0.901, 20.736], [3.122, 1.802, 26.264], [3.122, 1.802, 28.163], [4.683, 0.901, 28.74], [4.683, 0.901, 25.687], [1.561, 4.506, 16.361], [1.561, 4.506, 18.26], [3.122, 3.605, 18.837], [3.122, 3.605, 15.784], [1.561, 4.506, 21.313], [1.561, 4.506, 23.212], [3.122, 3.605, 23.789], [3.122, 3.605, 20.736], [1.561, 4.506, 26.264], [1.561, 4.506, 28.163], [3.122, 3.605, 28.74], [3.122, 3.605, 25.687]]}, "superlattice_after_relaxing": {"cell_A": [[6.244, 0.0, 0.0], [-3.122, 5.407, 0.0], [0.0, 0.0, 29.999]], "symbols": ["Al", "N", "Al", "N", "Al", "N", "Ga", "N", "Al", "N", "Al", "N", "Al", "N", "Ga", "N", "Al", "N", "Ga", "N", "Al", "N", "Ga", "N", "Ga", "N", "Al", "N", "Al", "N", "Al", "N", "Al", "N", "Al", "N", "Al", "N", "Al", "N", "Al", "N", "Ga", "N", "Ga", "N", "Al", "N", "Al", "N", "Al", "N", "Al", "N", "Al", "N", "Al", "N", "Al", "N", "Al", "N", "Al", "N", "Al", "N", "Al", "N", "Al", "N", "Al", "N", "Al", "N", "Al", "N", "Al", "N", "Al", "N", "Al", "N", "Al", "N", "Al", "N", "Al", "N", "Al", "N", "Al", "N", "Al", "N", "Al", "N"], "positions_A": [[0.003, 1.804, 1.254], [0.034, 1.824, 3.154], [1.562, 0.901, 3.762], [1.56, 0.898, 0.668], [0.007, 1.804, 6.264], [0.005, 1.802, 8.151], [1.562, 0.898, 8.819], [1.563, 0.901, 5.667], [-1.561, 4.507, 1.262], [-1.561, 4.506, 3.172], [-0.008, 3.603, 3.776], [-0.038, 3.586, 0.648], [-1.564, 4.507, 6.26], [-1.597, 4.49, 8.158], [-0.006, 3.606, 8.808], [-0.003, 3.605, 5.678], [3.118, 1.804, 1.252], [3.086, 1.824, 3.15], [4.681, 0.909, 3.78], [4.683, 0.94, 0.656], [3.114, 1.807, 6.274], [3.116, 1.842, 8.171], [4.682, 0.904, 8.806], [4.68, 0.902, 5.737], [1.56, 4.502, 1.262], [1.56, 4.467, 3.212], [3.128, 3.602, 3.773], [3.158, 3.586, 0.647], [1.563, 4.498, 6.272], [1.594, 4.484, 8.176], [3.126, 3.605, 8.801], [3.123, 3.602, 5.671], [0.004, 1.804, 11.358], [0.035, 1.825, 13.254], [1.562, 0.902, 13.857], [1.561, 0.899, 10.79], [-1.566, 4.504, 11.357], [-1.564, 4.505, 13.268], [-0.006, 3.604, 13.869], [-0.036, 3.586, 10.768], [3.119, 1.811, 11.347], [3.087, 1.829, 13.247], [4.682, 0.91, 13.876], [4.684, 0.942, 10.773], [1.569, 4.5, 11.351], [1.564, 4.467, 13.306], [3.129, 3.603, 13.876], [3.162, 3.586, 10.706], [0.008, 1.806, 16.368], [0.004, 1.804, 18.263], [1.561, 0.9, 18.848], [1.563, 0.902, 15.763], [-0.0, 1.802, 21.323], [-0.0, 1.802, 23.218], [1.561, 0.901, 23.8], [1.561, 0.9, 20.742], [0.001, 1.801, 26.28], [0.002, 1.8, 28.175], [1.561, 0.899, 28.764], [1.561, 0.901, 25.694], [-1.56, 4.508, 16.358], [-1.56, 4.507, 18.257], [0.0, 3.606, 18.845], [-0.002, 3.604, 15.77], [-1.561, 4.506, 21.326], [-1.561, 4.505, 23.22], [0.001, 3.604, 23.802], [-0.0, 3.605, 20.741], [-1.561, 4.507, 26.278], [-1.561, 4.508, 28.171], [-0.004, 3.604, 28.755], [0.001, 3.604, 25.698], [3.116, 1.805, 16.371], [3.119, 1.804, 18.264], [4.684, 0.901, 18.839], [4.683, 0.904, 15.831], [3.123, 1.802, 21.323], [3.123, 1.802, 23.218], [4.683, 0.901, 23.803], [4.684, 0.901, 20.738], [3.121, 1.801, 26.28], [3.12, 1.8, 28.175], [4.683, 0.904, 28.76], [4.683, 0.9, 25.698], [1.561, 4.499, 16.364], [1.561, 4.503, 18.26], [3.123, 3.606, 18.845], [3.125, 3.603, 15.774], [1.561, 4.506, 21.323], [1.561, 4.506, 23.219], [3.122, 3.604, 23.803], [3.123, 3.605, 20.741], [1.561, 4.506, 26.284], [1.561, 4.506, 28.182], [3.126, 3.604, 28.756], [3.121, 3.604, 25.698]]}, "run_times": ["r²SCAN+rVV10 relaxation of a strained layer in VASP, 2 runs (4 to 32 atoms): 82 to 991 s each on 16 vCPUs (AMD EPYC, Intel Xeon).", "r²SCAN and HSE06 levels of a strained layer in VASP, 2 runs (4 to 32 atoms): 66 to 1,071 s each on 16 vCPUs (Intel Xeon).", "r²SCAN levels of a strained layer, without and with spin–orbit coupling, in VASP, 2 runs (4 to 32 atoms): 46 to 439 s each on 16 vCPUs (AMD EPYC, Intel Xeon).", "r²SCAN relaxation of the superlattice in VASP, 2 runs (96 atoms): 695 to 987 s each on 60 vCPUs (AMD EPYC)."]}